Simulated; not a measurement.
{"formula": "BaCrO4", "space_group": "Pnma", "property": "relaxed structure and ground state", "method": {"name": "RPBE", "program": "dft", "in_general": "The crystal is relaxed with density functional theory in a plane-wave PAW code, using RPBE, a GGA functional, with spin. DFT starts from a learned potential's guess (PET-MAD or PET-OMat) where that lies near the starting structure, and from the starting structure too where the guess goes far. A few collinear magnetic orders are tried wherever a moment survives, and the relaxation keeps the starting symmetry unless such an order lowers it. All this is at 0 K, for perfectly ordered crystals, without zero-point energy, spin–orbit coupling, a Hubbard U or long-range dispersion forces."}, "values": {"volume_Å3_per_atom": 17.15, "density_g_per_cm3": 4.09, "formation_energy_eV_per_atom": -2.332, "band_gap_eV": 2.89, "least_direct_gap_eV": 2.92, "magnetic_order": "none"}, "structure": {"cell": {"a": 9.234, "b": 5.894, "c": 7.564}, "sites": [["Ba", "4c", 0.1822, 0.25, 0.1557], ["Cr", "4c", 0.0563, 0.25, 0.687], ["O", "4c", 0.1805, 0.25, 0.5298], ["O", "4c", 0.3917, 0.25, 0.8966], ["O", "8d", 0.0774, 0.0188, 0.8128]], "relaxed_in": "RPBE", "starting_structure": "a calculated one from the Materials Project", "before_relaxation": {"space_group": "Pnma", "cell": {"a": 9.153, "b": 5.537, "c": 7.364}, "sites": [["Ba", "4c", 0.1839, 0.25, 0.1549], ["Cr", "4c", 0.0573, 0.25, 0.6943], ["O", "4c", 0.1804, 0.25, 0.5324], ["O", "4c", 0.3895, 0.25, 0.8832], ["O", "8d", 0.0817, 0.0083, 0.8226]]}}, "notes_on_the_results": {"notes": ["Relaxed BaCrO₄: space group Pnma, 24 atoms in the primitive cell, 17.15 Å³ per atom, 4.09 g/cm³", "Neighbours: Ba has 10 O at 2.75 to 3.35 Å [2 more O at 3.53 Å]. Cr has 4 O (2 at 1.65 and 2 at 1.67 Å) [CrO₄ tetrahedron]. O1 has 1 Cr at 1.65 Å and 3 Ba (1 at 2.83 and 2 at 3.35 Å). O2 has 1 Cr at 1.65 Å and 1 Ba at 2.75 Å. O3 has 1 Cr at 1.67 Å and 3 Ba (1 at 2.88, 1 at 2.97 and 1 at 3.09 Å). The shortest Ba–Cr distance is 3.73 Å.", "Formation energy: −2.332 eV per atom, from bcc Ba (space group Im-3m), antiferromagnetic bcc Cr (space group Im-3m) and O₂ molecules.", "Magnetism: no moments survive from a start with parallel spins.", "Band gap (RPBE): 2.89 eV, indirect, from the zone-boundary point k = (0.5, 0, 0.5) to Γ. The least direct gap is 2.92 eV, at a point near k = (0, 0, 0.32). Here k is in the reciprocal axes of the conventional cell."]}, "run_times": {"this_calculation": ["RPBE single point, 2 runs (24 atoms): 23 s (96 k-points) and 50 s (24 k-points, spin-polarised) on 4 vCPUs (Intel Xeon).", "RPBE relaxation (24 atoms, 24 k-points, 8 steps): 85 s on 4 vCPUs (Intel Xeon).", "RPBE single point with band energies (24 atoms, 24 k-points, bands at 58 k-points): 8 s on 16 vCPUs (AMD EPYC).", "RPBE single point with band energies (24 atoms, 24 k-points, bands at 28 k-points): 28 s on 4 vCPUs (Intel Xeon).", "Together these used 15 vCPU-minutes."]}}